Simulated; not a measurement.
{"formula": "ZnSnSb1.5As0.5", "space_group": "I-42d", "property": "random alloy", "of": {"alloy": "ZnSn(Sb1-xAsx)2", "x": 0.25}, "method": {"name": "r²SCAN+rVV10 on a special quasirandom cell of 96 atoms, at 0 K and without the entropy of mixing; the gap is HSE06's without spin–orbit coupling, self-consistent on one k-point, plus what a dense mesh adds in the end members, and with degenerate band edges averaged", "program": "The DFT code, and icet 4.0 for the arrangement", "known_error": "In our tests on 14 alloys of tetrahedral semiconductors, the gap (with spin–orbit coupling, where that was calculated) was on average 0.2 eV narrower than the measured one (mostly at low temperature); outside the nitrides the bowing was on average 0.1 eV off, and usually too small; and six alloys' interaction parameters lay on average 0.03 eV from those fitted to phase diagrams, usually above."}, "notes": ["The distances are means over each shared site's 4 nearest atoms.", "Coordinates of k are in the reciprocal axes of the conventional cell."], "values": {"band_gap_eV": 0.43, "band_gap_with_spin_orbit_eV": 0.25, "gap_type": "direct", "valence_top_at": "Γ", "conduction_bottom_at": "Γ", "gaps_to_the_conduction_edge_at_other_points_eV": {"zone-boundary point k = (0.5, 0.5, 0)": 0.83}, "bowing_at_this_x_eV": 1.05, "end_members_gaps_in_this_structure_eV": {"ZnSnSb2": 0.58, "ZnSnAs2": 0.76}, "mixing_energy_meV_per_atom": 13.5, "interaction_parameter_eV_per_shared_site": 0.144, "formation_energy_eV_per_atom": -0.111, "density_g_per_cm3": 5.7, "volume_Å3_per_atom": 29.45, "volume_above_vegards_law_percent": 0.0, "mean_nearest_neighbour_distances_Å": {"Zn–Sb": 2.62, "Zn–As": 2.48, "Sn–Sb": 2.81, "Sn–As": 2.66}}, "structure": {"cell": {"a": 6.169, "c": 12.384}, "sites": [["Zn", "4a", 0, 0, 0], ["Sn", "4b", 0, 0, 0.5], [{"Sb": 0.75, "As": 0.25}, "8d", 0.2238, 0.25, 0.125]], "relaxed_in": "r²SCAN+rVV10", "starting_structure": "one between the relaxed ZnSnSb2 and ZnSnAs2, both begun in the structure of ZnSnSb2, which is a calculated one from the Materials Project"}, "ground_state": {"method": "r²SCAN+rVV10", "program": "dft", "energy_above_hull_meV_per_atom": 13}, "notes_on_the_results": {"notes": ["The gap with spin–orbit coupling is HSE06's, less the 0.18 eV by which the coupling raises the valence top in r²SCAN+rVV10 in this cell.", "r²SCAN+rVV10's own gap comes to 0.10 eV, which is too near zero to be told.", "The structure is the supercell's average, in ZnSnSb2's symmetry, and the atoms lie up to 0.25 Å from its sites. A learned potential took the relaxation's first steps, and DFT finished it.", "The formation energy is relative to hcp Zn, grey Sn, grey As and rhombohedral Sb."]}, "run_times": {"this_property": ["r²SCAN+rVV10 single point, 6 runs (8 atoms): from 6 s (75 k-points, light settings) to 13 s (6×6×6 k-mesh) on 4 vCPUs (AMD EPYC), summing to 54 s.", "r²SCAN+rVV10 relaxation (8 atoms, 75 k-points, 5 steps): 12 s on 4 vCPUs (AMD EPYC).", "r²SCAN+rVV10 single point with band energies, 4 runs (8 atoms, 5×5×5 k-mesh): from 10 s (bands at 10 k-points) to 19 s (bands at 61 k-points) on 4 vCPUs (AMD EPYC), summing to 50 s.", "r²SCAN+rVV10+SOC single point with band energies (8 atoms, 75 k-points, bands at 8 k-points): 11 s on 16 vCPUs (AMD EPYC).", "r²SCAN+rVV10+SOC single point with density of states (8 atoms, 75 k-points, 600-point k-mesh for the density of states): 2.5 min on 4 vCPUs (Intel Xeon 6975P-C).", "The learned potential PET-MAD, first guess at the structure, which DFT may not use (8 atoms): 8 s on 4 vCPUs (AMD EPYC).", "r²SCAN+rVV10 single point, 7 runs (8 atoms): from 7 s (75 k-points, light settings) to 18 s (96 k-points) on 4 vCPUs (AMD EPYC), summing to 87 s.", "r²SCAN+rVV10 relaxation (8 atoms, 5×5×5 k-mesh, 5 steps): 16 s on 4 vCPUs (AMD EPYC).", "r²SCAN+rVV10 relaxation (96 atoms, 2×2×2 k-mesh, 5 steps): 2.7 min on 16 vCPUs (AMD EPYC).", "r²SCAN+rVV10 single point with band energies, 4 runs (8 atoms): from 8 s (147 k-points, bands at 3 k-points) to 18 s (147 k-points, bands at 70 k-points) on 4 vCPUs (AMD EPYC), summing to 47 s.", "r²SCAN+rVV10 single point with band energies (96 atoms, 1 k-point, bands at 3 k-points): 44 s on 16 vCPUs (AMD EPYC).", "The learned potential PET-MAD, relaxations of the shaken end members, with the choice of their supercell (96 atoms): 66 s on 4 vCPUs (AMD EPYC).", "HSE06 single point with band energies, 4 runs (8 atoms, bands at 4 k-points): from 19 s (12 k-points) to 37 s (75 k-points) on 16 vCPUs (AMD EPYC), summing to 1.7 min.", "icet and the learned potential PET-MAD, search for a special quasirandom structure, and its relaxation to start DFT from (96 atoms): 57 s on 4 vCPUs (AMD EPYC).", "r²SCAN+rVV10+SOC single point with band energies, 2 runs (8 atoms, 12 k-points, bands at 4 k-points): 20 to 29 s each on 4 vCPUs (AMD EPYC).", "r²SCAN+rVV10+SOC single point with band energies (96 atoms, 1 k-point, bands at 1 k-point): 2.3 min on 16 vCPUs (AMD EPYC).", "HSE06 single point with unfolded bands (96 atoms, 1 k-point, bands at 2 k-points): 47 min on 32 vCPUs (AMD EPYC).", "Together these used 28 vCPU-hours.", "Of these, the runs added for a random alloy's supercell (methods run: r²SCAN+rVV10, a learned potential, HSE06, r²SCAN+rVV10+SOC) used 28 vCPU-hours.", "A calculation may also rest on runs that weren't added for it.", "Its runs, timed or not, include those on its pure end members."]}}